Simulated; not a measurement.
{"formula": "V4O7", "space_group": "P-1", "property": "the elastic constants, and the bulk, shear and Young's moduli, in HSE06+D3", "method": {"name": "small strains in HSE06, starting from the crystal as relaxed in HSE06+D3", "program": "dft", "run_in": "HSE06+D3", "as_run": ["The DFT code strained the relaxed crystal in HSE06+D3. Its stresses aren't corrected for its coarse k-mesh, since r²SCAN may not hold this insulator's state."], "in_general": "The crystal is relaxed in HSE06, with D3 dispersion if its ground state is in HSE06+D3 or has layers, chains or molecules, and strained slightly along each independent direction, in its magnetic order. Each cell's atoms are relaxed on a coarse k-mesh, and r²SCAN's change of stress on a fine one corrects for that, except in magnetic, correlated or nearly gapless insulators. The moduli are Hill's means at 0 K. The DFT code relaxes the crystal and each strained cell's atoms, and gives the stresses. Our own scripts combine them and fit the constants."}, "notes": ["The DFT code strained the relaxed crystal in HSE06+D3. Its stresses aren't corrected for its coarse k-mesh, since r²SCAN may not hold this insulator's state."], "structure": {"cell": {"a": 5.48, "b": 6.779, "c": 6.907, "alpha": 63.56, "beta": 71.48, "gamma": 76.38}, "sites": [["V", "2i", 0.1869, 0.1001, 0.2578], ["V", "2i", 0.1875, 0.1047, 0.7536], ["V", "2i", 0.27, 0.6346, 0.5913], ["V", "2i", 0.2845, 0.6287, 0.0857], ["O", "2i", 0.0293, 0.1703, 0.0148], ["O", "2i", 0.0904, 0.4072, 0.2521], ["O", "2i", 0.1648, 0.7742, 0.301], ["O", "2i", 0.2022, 0.946, 0.5727], ["O", "2i", 0.3581, 0.3278, 0.5921], ["O", "2i", 0.4, 0.5233, 0.8498], ["O", "2i", 0.4511, 0.8893, 0.8734]], "relaxed_in": "HSE06+D3", "starting_structure": "a measured one from the Crystallography Open Database"}, "values": {"bulk_modulus_in_HSE06+D3_in_GPa": 229, "shear_modulus_in_HSE06+D3_in_GPa": 101, "Young's_modulus_in_HSE06+D3_in_GPa": 264}, "notes_on_the_results": {"notes": ["Elastic constants in GPa (atoms relaxed under strains of about 1%, x along a and y in the plane of a and b): C₁₁ = 353, C₁₂ = 145, C₁₃ = 183, C₂₂ = 383, C₂₃ = 149, C₃₃ = 379, C₄₄ = 97.3, C₅₅ = 124, C₆₆ = 88.4, C₁₄ = −15.0, C₁₅ = −31.4, C₁₆ = −12.2, C₂₄ = −10.4, C₂₅ = −15.6, C₂₆ = −2.2, C₃₄ = 11.4, C₃₅ = 18.1, C₃₆ = 6.1, C₄₅ = 0.3, C₄₆ = 3.3, C₅₆ = −10.8.", "A polycrystal, by Hill's mean: bulk modulus 229 GPa, shear modulus 101 GPa, Young's modulus 264 GPa, Poisson's ratio 0.31."]}, "run_times": {"this_calculation": ["HSE06+D3 relaxation in a fixed cell for the elastic constants, 13 runs (44 atoms, 16 k-points, spin-polarised): from 34 min (5 steps) to 1.7 h (8 steps) on 32 vCPUs, summing to 13 h."]}}